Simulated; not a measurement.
{"material": "amorphous Y₀.₆Zr₀.₄O₁.₇ on InGaP₂", "family": "amorphous insulators on silicon, germanium and other cubic channels", "design": {"channel": "InGaP2", "host": "Y", "guest": "Zr", "share": 0.4, "nitrogen": 0}, "what": "one cell of amorphous Y₀.₆Zr₀.₄O₁.₇", "formula": "Y22Zr15O63", "method": "Quenched from the melt with the learned potential PET-MAD, which also gave the vibrations, and relaxed with its cell in r²SCAN (our DFT code). The gap with vibrations is from one snapshot, so its difference from the gap at rest is noisy. A gap is at Γ. It passes over one filled level for every 20 anions, and up to as many empty ones that are spread over fewer than ten atoms. The optical permittivity is from r²SCAN in VASP.", "check_against_measurements": {"summary": "This method failed its check, against internal photoemission from one group on 12 channels and photoemission from seven groups on silicon. Between channels, a change in the insulator's conduction edge over the channel's valence edge was 0.68 eV off (root mean square), where 0.5 was allowed and predicting no change gives 0.70. A change of insulator was 0.69 eV off for electrons, against 0.64, and 0.87 for holes, against 0.92. Without silica, both were about twice as far off as predicting no change. Against internal photoemission, the conduction edges of insulators other than silica lay 0.5 eV too low on silicon, on average, and 0.5 eV too high on germanium. Barriers for holes were 0.7 eV too high on average, and Al₂O₃'s and HfO₂'s on silicon 0.9 to 2.3 eV too high. Nine of the alloy channels weren't compared, SiGe among them. The channel's gap, which the barrier for electrons subtracts, is unchecked, as are the density, the permittivity and the bonds.", "properties": {}}, "caveats": ["By our own rule, a cell is partly crystallised if its cations' strongest Bragg peak is over half a perfect crystal's. Glassy ones have 0.15 to 0.4 of it, and some lie between.", "The hybrid's gaps of these glasses can miss those of real films by about 2 eV either way. Silica's is 9.9 eV against a measured 8.9 (Afanas'ev and Stesmans, 2000)."], "quench_ps": 14.1, "partly_crystallised": false, "density_g_cm3": 5.13, "optical_permittivity_zz": 4.085, "gap_ev": {"r2scan": 4.281, "hse06": 5.325, "dielectric_dependent_pbe0": 6.028, "dielectric_dependent_pbe0_with_vibrations": 5.813}, "cations": {"Y": {"anions_around": 6.591, "median_bond_angstrom": 2.292}, "Zr": {"anions_around": 6.2, "median_bond_angstrom": 2.115}}, "largest_force_left_ev_angstrom": 0.027, "structure_from_learned_potential": {"lattice_angstrom": [[11.211, 0.0, 0.0], [0.0, 11.211, 0.0], [0.0, 0.0, 11.211]], "sites_fractional": [["O", 0.7903, 0.6699, 0.9801], ["Zr", 0.4644, 0.6172, 0.7989], ["O", 0.9169, 0.0887, 0.3716], ["O", 0.7683, 0.3063, 0.466], ["Y", 0.101, 0.4715, 0.4277], ["Zr", 0.3007, 0.2119, 0.898], ["O", 0.4449, 0.5721, 0.2012], ["Y", 0.6143, 0.6405, 0.1102], ["O", 0.1574, 0.4116, 0.2484], ["O", 0.5486, 0.0533, 0.9956], ["Y", 0.8839, 0.2611, 0.633], ["O", 0.387, 0.2238, 0.7347], ["O", 0.7227, 0.7822, 0.5102], ["O", 0.0998, 0.6838, 0.21], ["O", 0.6705, 0.4669, 0.2014], ["Y", 0.6961, 0.0688, 0.852], ["Y", 0.3122, 0.275, 0.55], ["Y", 0.3181, 0.7242, 0.1669], ["O", 0.1524, 0.9847, 0.3234], ["Y", 0.8499, 0.5112, 0.8485], ["O", 0.2122, 0.1021, 0.5827], ["O", 0.2366, 0.8641, 0.0463], ["Zr", 0.7705, 0.363, 0.0866], ["Y", 0.552, 0.3485, 0.7974], ["O", 0.5269, 0.569, 0.9552], ["O", 0.5137, 0.9845, 0.7612], ["O", 0.0019, 0.8287, 0.769], ["O", 0.9762, 0.0945, 0.6073], ["O", 0.9569, 0.424, 0.7121], ["Zr", 0.5995, 0.2155, 0.5174], ["Zr", 0.8096, 0.4666, 0.3524], ["O", 0.4789, 0.0298, 0.2291], ["Y", 0.3514, 0.0023, 0.3722], ["O", 0.1347, 0.2493, 0.8138], ["O", 0.8658, 0.1867, 0.8371], ["O", 0.8602, 0.3206, 0.2489], ["O", 0.5149, 0.6997, 0.6314], ["O", 0.42, 0.9015, 0.536], ["O", 0.9896, 0.8462, 0.4843], ["Zr", 0.072, 0.1215, 0.4515], ["Y", 0.15, 0.46, 0.7593], ["Y", 0.9962, 0.7006, 0.6127], ["Y", 0.1548, 0.7338, 0.8913], ["O", 0.6639, 0.2241, 0.6908], ["O", 0.3993, 0.3237, 0.1935], ["O", 0.4925, 0.7988, 0.0869], ["Zr", 0.77, 0.1753, 0.3087], ["O", 0.7698, 0.9326, 0.9769], ["Y", 0.3801, 0.4602, 0.0387], ["Zr", 0.008, 0.2151, 0.9397], ["O", 0.2784, 0.0399, 0.839], ["O", 0.3664, 0.7581, 0.8414], ["O", 0.9173, 0.5496, 0.4648], ["O", 0.9594, 0.8633, 0.2416], ["O", 0.9353, 0.3753, 0.0074], ["O", 0.1441, 0.6662, 0.4723], ["O", 0.6916, 0.0556, 0.4832], ["Zr", 0.9014, 0.7228, 0.1399], ["Y", 0.8257, 0.9072, 0.3888], ["O", 0.3638, 0.4716, 0.8081], ["O", 0.0669, 0.1706, 0.1213], ["O", 0.2464, 0.1961, 0.3625], ["Y", 0.5125, 0.4286, 0.3253], ["O", 0.7374, 0.7649, 0.2079], ["O", 0.8974, 0.548, 0.1951], ["Zr", 0.6779, 0.6258, 0.5886], ["O", 0.8201, 0.6639, 0.7166], ["Y", 0.0875, 0.0083, 0.7362], ["Zr", 0.2161, 0.2503, 0.1897], ["O", 0.7426, 0.013, 0.2502], ["O", 0.6597, 0.5347, 0.4338], ["O", 0.6928, 0.2073, 0.1141], ["O", 0.9875, 0.8054, 0.003], ["O", 0.2967, 0.8025, 0.3508], ["Zr", 0.8453, 0.8132, 0.8625], ["O", 0.6195, 0.5173, 0.7258], ["O", 0.3176, 0.1323, 0.0711], ["Y", 0.0776, 0.968, 0.1031], ["O", 0.0371, 0.5704, 0.9029], ["Zr", 0.3608, 0.0221, 0.6682], ["O", 0.5909, 0.2399, 0.3223], ["O", 0.2457, 0.6012, 0.0289], ["O", 0.0333, 0.2917, 0.4785], ["O", 0.217, 0.4377, 0.5753], ["O", 0.4616, 0.2884, 0.9631], ["Y", 0.3043, 0.7412, 0.5722], ["Y", 0.4003, 0.9239, 0.949], ["Zr", 0.1071, 0.8029, 0.3513], ["Y", 0.6118, 0.9128, 0.6004], ["O", 0.2108, 0.3466, 0.0129], ["Y", 0.0803, 0.5023, 0.0901], ["O", 0.706, 0.3918, 0.9237], ["O", 0.2287, 0.8861, 0.6668], ["O", 0.4461, 0.1197, 0.5228], ["O", 0.0408, 0.0392, 0.9267], ["O", 0.1698, 0.648, 0.7098], ["Y", 0.6393, 0.9282, 0.1252], ["O", 0.7521, 0.9175, 0.7442], ["Zr", 0.5015, 0.1779, 0.1323], ["O", 0.4838, 0.3604, 0.509]]}, "structure_after_r2scan": {"lattice_angstrom": [[11.125, -0.468, -0.135], [-0.468, 11.391, 0.024], [-0.135, 0.024, 11.085]], "sites_fractional": [["O", 0.7753, 0.684, 0.9691], ["Zr", 0.4776, 0.6092, 0.8011], ["O", 0.9121, 0.0809, 0.3588], ["O", 0.7747, 0.3142, 0.4855], ["Y", 0.1107, 0.4762, 0.4316], ["Zr", 0.2837, 0.1928, 0.8957], ["O", 0.443, 0.5717, 0.2016], ["Y", 0.6214, 0.6394, 0.1182], ["O", 0.1672, 0.4167, 0.2538], ["O", 0.5452, 0.0579, 0.985], ["Y", 0.898, 0.2574, 0.6395], ["O", 0.3836, 0.2189, 0.736], ["O", 0.7239, 0.7842, 0.4989], ["O", 0.1038, 0.6767, 0.2027], ["O", 0.6639, 0.4581, 0.2028], ["Y", 0.6942, 0.0696, 0.8383], ["Y", 0.3001, 0.2773, 0.559], ["Y", 0.3252, 0.7209, 0.1551], ["O", 0.1557, 0.9894, 0.3243], ["Y", 0.8371, 0.5163, 0.8502], ["O", 0.2071, 0.0921, 0.5812], ["O", 0.2479, 0.8554, 0.0305], ["Zr", 0.7734, 0.3569, 0.1023], ["Y", 0.5465, 0.3459, 0.8073], ["O", 0.5293, 0.5618, 0.9626], ["O", 0.5181, 0.9798, 0.7483], ["O", 0.9968, 0.8326, 0.7639], ["O", 0.97, 0.0873, 0.6013], ["O", 0.959, 0.4225, 0.7377], ["Zr", 0.5951, 0.2346, 0.5304], ["Zr", 0.8072, 0.4605, 0.3609], ["O", 0.4733, 0.033, 0.2172], ["Y", 0.3531, 0.0098, 0.3663], ["O", 0.1391, 0.255, 0.7937], ["O", 0.8783, 0.1735, 0.8333], ["O", 0.8544, 0.316, 0.2688], ["O", 0.5204, 0.6993, 0.6304], ["O", 0.4148, 0.9022, 0.5305], ["O", 0.9989, 0.8418, 0.4723], ["Zr", 0.0687, 0.1161, 0.4486], ["Y", 0.1606, 0.457, 0.7596], ["Y", 0.9971, 0.7041, 0.6063], ["Y", 0.1392, 0.7378, 0.8955], ["O", 0.6601, 0.2337, 0.7076], ["O", 0.397, 0.3205, 0.1901], ["O", 0.5051, 0.7968, 0.0741], ["Zr", 0.7543, 0.1608, 0.3307], ["O", 0.7707, 0.9457, 0.9691], ["Y", 0.3717, 0.4559, 0.0366], ["Zr", 0.0161, 0.2249, 0.9432], ["O", 0.2924, 0.028, 0.8357], ["O", 0.3714, 0.7422, 0.817], ["O", 0.9316, 0.5464, 0.464], ["O", 0.9813, 0.8549, 0.2265], ["O", 0.9342, 0.3661, 0.0147], ["O", 0.1593, 0.6739, 0.4742], ["O", 0.6848, 0.0849, 0.5005], ["Zr", 0.9159, 0.716, 0.1176], ["Y", 0.8387, 0.8841, 0.3598], ["O", 0.3652, 0.467, 0.8103], ["O", 0.0537, 0.1691, 0.1286], ["O", 0.2417, 0.2038, 0.3673], ["Y", 0.5056, 0.4268, 0.3276], ["O", 0.7585, 0.7685, 0.1984], ["O", 0.8866, 0.5392, 0.1864], ["Zr", 0.6764, 0.6312, 0.5859], ["O", 0.822, 0.6609, 0.7071], ["Y", 0.0873, 0.0086, 0.7301], ["Zr", 0.2097, 0.253, 0.1954], ["O", 0.7042, 0.9927, 0.2883], ["O", 0.6631, 0.5328, 0.435], ["O", 0.6897, 0.1932, 0.1327], ["O", 0.9884, 0.8362, 0.994], ["O", 0.3016, 0.8201, 0.3164], ["Zr", 0.8391, 0.8235, 0.8586], ["O", 0.6217, 0.5184, 0.732], ["O", 0.2935, 0.1276, 0.0834], ["Y", 0.1077, 0.9793, 0.0988], ["O", 0.9936, 0.6073, 0.9558], ["Zr", 0.3635, 0.0241, 0.6607], ["O", 0.5889, 0.25, 0.3365], ["O", 0.24, 0.5913, 0.0137], ["O", 0.0535, 0.2884, 0.4933], ["O", 0.2319, 0.4525, 0.5813], ["O", 0.4432, 0.2823, 0.9656], ["Y", 0.3072, 0.7385, 0.6056], ["Y", 0.4131, 0.9072, 0.9256], ["Zr", 0.1203, 0.8012, 0.3436], ["Y", 0.6137, 0.913, 0.5821], ["O", 0.1919, 0.3373, 0.0087], ["Y", 0.0743, 0.4986, 0.0993], ["O", 0.7024, 0.3873, 0.9372], ["O", 0.2242, 0.8829, 0.6711], ["O", 0.437, 0.1295, 0.5201], ["O", 0.092, 0.0695, 0.9239], ["O", 0.1456, 0.6424, 0.7227], ["Y", 0.6435, 0.9415, 0.1172], ["O", 0.7453, 0.9136, 0.7361], ["Zr", 0.4934, 0.1778, 0.1253], ["O", 0.4781, 0.3674, 0.5182]]}, "run_times": ["r²SCAN and HSE06 on the channel's crystal in our DFT code (8 atoms): 85 s on 16 vCPUs (Intel Xeon).", "melt, quench and vibrations of the glass with PET-MAD, 6 runs (100 atoms): 1,414 to 1,990 s each on 4 vCPUs (AMD EPYC).", "r²SCAN relaxation of the glass in our DFT code, 6 runs (100 atoms): 198 to 527 s each on 16 vCPUs (AMD EPYC, Intel Xeon).", "levels of the glass in our DFT code, once with HSE06 and twice with dielectric-dependent PBE0, 6 runs (100 atoms): 188 to 588 s each on 16 vCPUs (AMD EPYC, Intel Xeon).", "melt and quench of the insulator on the channel with PET-MAD, 10 runs (227 atoms): 833 to 1,449 s each on 16 vCPUs (AMD EPYC).", "r²SCAN relaxation of the stack in our DFT code, 10 runs (227 atoms): 212 to 388 s each on 16 vCPUs (AMD EPYC, Intel Xeon)."]}